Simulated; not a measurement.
{"material": "amorphous Si₃₀Al₂₉Ge₂₃B₁₈ oxide", "family": "silicate glasses and oxynitrides", "design": {"base": "Si", "second": "B", "second_percent": 18, "third": "Ge", "third_percent": 23, "fourth": "Al", "fourth_percent": 29, "nitrogen": 0}, "nominal_atomic_percent": {"Al": 10.49, "B": 6.51, "Ge": 8.32, "O": 63.83, "Si": 10.85}, "method": "One cell of this glass, which learned potentials quenched from the melt and DFT then relaxed. One cell's values scatter about the glass's. Springs kept the hot anions from pairing. So fast a quench leaves more disorder than a real glass has, and the composition may really crystallise or unmix. VASP then calculated the cells in r²SCAN+rVV10 at one k-point, without spin. A cell counts as relaxed if no force is over 0.15 eV/Å. A learned potential proposes how the ions follow a strain or a field, and directions in which it slides are pinned. That can leave one cell's modulus a fifth too high. The moduli are Voigt's averages, an upper bound. Neighbours are counted within 1.32 times the cation's usual distance to its three nearest anions, and their means are over the cations. The mean bond length averages each kind of bond's median. The formation energy is from the elements' crystals and molecules, whose runs had their own cutoff and k-meshes, with no correction. The electrons' responses are plain r²SCAN's. The spectrum is of independent electrons on a finer mesh, with the empty bands raised by HSE06's shift. Tauc's line is fitted where α is 30,000 to 100,000 per cm, and no gap is given where it ends well below the cells' lowest transitions. The index is at 633 nm, from ε∞ in a finite field, with that spectrum's dispersion.", "check_against_measurements": {"summary": "Against measurements on dense films and bulk glasses of oxides and oxynitrides, this method's mean error, and its root-mean-square error in a change, were: density 1% low and 5% (45 cases); Young's modulus 18% low and 21% (29 cases); index 1% high and 3% (34 cases); dielectric constant κ 3% low and 37% (76 cases); Tauc gap 13% low and 23% (31 cases, and 1 with no value). Over amorphous materials of all sorts, they were 1% high and 2% for 50 bond lengths, and 1% high and 13% for 53 coordination numbers. No formation energy or thermal conductivity was compared.", "properties": {"density": {"bar": "met", "least_change_taken_as_resolved": "12%"}, "Young's modulus": {"bar": "missed, with an error in a change of 21% (23% among films), against a bar of 11% and 64% for predicting no change", "least_change_taken_as_resolved": "26%"}, "refractive index": {"bar": "missed, with an error in a change of 4.1% among films, against a bar of 3.5% and 19% for predicting no change", "least_change_taken_as_resolved": "7%"}, "dielectric constant κ": {"bar": "missed, with an error in a change of 37% (45% among films), against a bar of 15% and 90% for predicting no change", "least_change_taken_as_resolved": "45%"}, "Tauc gap": {"bar": "missed, with an error in a change of 23%, against a bar of 9% and 39% for predicting no change", "least_change_taken_as_resolved": "26%"}, "mean bond length": {"bar": "missed, with an error in a change of 2.7% among films, against a bar of 2% and 22% for predicting no change", "least_change_taken_as_resolved": "4%"}, "mean coordination number": {"bar": "missed, with an error in a change of 13% (15% among films), against a bar of 10% and 69% for predicting no change", "least_change_taken_as_resolved": "17%"}}}, "atoms_in_the_cell": {"Al": 11, "B": 7, "Ge": 8, "O": 65, "Si": 11}, "density_g_per_cm3": 2.942, "youngs_modulus_gpa": 79.988, "mean_coordination": 3.973, "mean_bond_length_angstrom": 1.671, "formation_energy_ev_per_atom": -2.66, "static_dielectric_constant": 5.38, "refractive_index": 1.585, "tauc_gap_ev": 6.091, "bulk_modulus_gpa": 53.986, "shear_modulus_gpa": 31.917, "electronic_dielectric_constant": 2.48, "hse06_gap_between_levels_at_gamma_ev": 5.54, "failures": [], "structure_from_the_learned_potential": {"cubic_cell_side_angstrom": 10.969, "positions_angstrom": {"Al": [[5.371, 1.372, 2.404], [7.495, 4.447, 7.86], [8.035, 7.251, 5.733], [7.065, 7.287, 8.563], [9.504, 5.035, 5.958], [8.596, 1.218, 3.172], [9.76, 7.921, 0.71], [5.047, 10.717, 10.485], [10.29, 6.727, 3.413], [10.273, 9.789, 2.492], [5.325, 4.496, 9.48]], "B": [[1.316, 7.712, 8.976], [5.675, 8.656, 6.381], [0.731, 10.321, 0.127], [8.482, 0.202, 7.756], [7.251, 9.099, 10.53], [3.099, 5.943, 9.442], [9.646, 3.831, 3.602]], "Ge": [[4.766, 0.215, 5.364], [5.856, 1.567, 7.977], [9.885, 10.372, 5.602], [1.035, 1.396, 9.26], [9.689, 8.633, 8.016], [7.349, 3.221, 5.061], [1.328, 3.508, 5.072], [5.81, 5.761, 4.17]], "O": [[8.099, 5.826, 6.812], [5.956, 4.279, 5.146], [9.454, 10.661, 3.946], [8.284, 8.612, 0.209], [9.516, 6.578, 4.932], [3.16, 10.855, 5.979], [8.244, 3.399, 6.573], [9.609, 8.092, 2.481], [2.397, 1.865, 10.259], [10.594, 3.97, 4.892], [6.867, 10.481, 10.918], [4.754, 0.395, 3.67], [8.431, 4.322, 4.176], [7.371, 1.648, 4.372], [10.817, 5.562, 7.084], [2.137, 6.876, 6.168], [5.347, 1.598, 6.306], [5.862, 9.901, 5.874], [10.093, 5.03, 2.689], [0.432, 10.827, 9.868], [1.643, 1.248, 7.666], [0.409, 8.212, 8.128], [10.676, 2.493, 9.269], [7.401, 0.806, 8.262], [8.525, 3.974, 9.161], [5.945, 5.547, 2.439], [4.468, 8.021, 6.417], [8.481, 1.641, 10.557], [6.451, 8.558, 9.622], [1.023, 6.957, 3.311], [3.578, 4.746, 1.592], [8.812, 7.428, 8.811], [1.894, 6.393, 8.665], [6.399, 5.694, 8.753], [4.852, 0.68, 9.057], [6.798, 8.063, 6.963], [0.586, 10.42, 6.031], [4.145, 6.114, 4.599], [4.362, 0.814, 0.875], [2.468, 2.283, 1.893], [3.659, 4.834, 9.029], [6.006, 3.282, 8.337], [5.672, 4.158, 0.146], [6.795, 7.136, 4.521], [1.781, 8.38, 10.034], [4.115, 9.319, 10.75], [9.685, 2.574, 3.051], [2.072, 4.124, 3.656], [9.104, 10.208, 8.543], [5.255, 3.047, 2.553], [1.761, 10.868, 0.88], [7.079, 1.158, 1.886], [3.008, 8.445, 4.212], [9.717, 3.727, 0.457], [1.142, 4.436, 1.111], [3.578, 6.724, 10.439], [1.487, 1.786, 5.118], [10.385, 6.346, 0.433], [10.893, 9.355, 0.696], [2.609, 8.138, 1.6], [2.009, 4.273, 6.508], [9.317, 8.769, 6.236], [8.972, 0.548, 6.529], [0.887, 9.594, 3.185], [9.198, 0.1, 1.634]], "Si": [[3.079, 8.165, 0.08], [7.979, 0.584, 0.66], [3.444, 7.361, 5.323], [9.323, 2.975, 10.061], [2.729, 1.209, 0.74], [1.739, 0.596, 6.194], [2.314, 3.906, 2.083], [1.409, 5.712, 7.002], [5.163, 4.362, 1.648], [10.575, 4.898, 1.104], [1.857, 8.311, 3.061]]}}, "structure_relaxed_by_dft": {"cubic_cell_side_angstrom": 10.913, "positions_angstrom": {"Al": [[5.355, 1.36, 2.369], [7.41, 4.428, 7.806], [8.003, 7.236, 5.706], [7.083, 7.213, 8.503], [9.45, 5.001, 6.01], [8.555, 1.191, 3.14], [9.683, 7.862, 0.7], [5.017, 10.667, 10.409], [10.253, 6.672, 3.421], [10.225, 9.732, 2.465], [5.28, 4.453, 9.439]], "B": [[1.321, 7.691, 8.95], [5.67, 8.633, 6.368], [0.73, 10.243, 0.097], [8.426, 0.228, 7.698], [7.185, 9.021, 10.484], [3.065, 5.886, 9.432], [9.58, 3.8, 3.549]], "Ge": [[4.739, 0.207, 5.294], [5.777, 1.56, 7.892], [9.843, 10.327, 5.567], [1.046, 1.399, 9.206], [9.661, 8.61, 7.99], [7.295, 3.21, 4.983], [1.292, 3.493, 5.049], [5.774, 5.76, 4.143]], "O": [[8.047, 5.857, 6.852], [5.922, 4.292, 5.149], [9.395, 10.593, 3.912], [8.185, 8.55, 0.281], [9.445, 6.493, 4.924], [3.153, 10.781, 5.947], [8.227, 3.458, 6.485], [9.578, 8.03, 2.483], [2.39, 1.882, 10.224], [10.492, 3.949, 4.888], [6.818, 10.427, 10.833], [4.718, 0.351, 3.596], [8.319, 4.272, 4.009], [7.323, 1.61, 4.344], [10.761, 5.534, 7.105], [2.132, 6.855, 6.178], [5.28, 1.623, 6.217], [5.853, 9.87, 5.834], [10.078, 4.997, 2.668], [0.429, 10.767, 9.786], [1.666, 1.275, 7.615], [0.444, 8.209, 8.08], [10.637, 2.507, 9.214], [7.328, 0.823, 8.178], [8.463, 3.944, 9.078], [5.919, 5.543, 2.41], [4.468, 7.984, 6.425], [8.446, 1.613, 10.457], [6.418, 8.475, 9.553], [1.036, 6.94, 3.379], [3.568, 4.692, 1.575], [8.822, 7.407, 8.838], [1.878, 6.357, 8.654], [6.338, 5.661, 8.725], [4.781, 0.663, 8.973], [6.803, 8.059, 6.941], [0.593, 10.351, 6.023], [4.108, 6.102, 4.575], [4.357, 0.826, 0.852], [2.454, 2.242, 1.926], [3.605, 4.764, 9.016], [5.948, 3.272, 8.26], [5.664, 4.079, 0.147], [6.746, 7.142, 4.509], [1.777, 8.349, 10.018], [4.118, 9.262, 10.718], [9.676, 2.525, 3.029], [2.024, 4.133, 3.632], [9.032, 10.172, 8.495], [5.258, 3.032, 2.582], [1.765, 10.787, 0.854], [7.056, 1.157, 1.854], [3.014, 8.455, 4.236], [9.619, 3.711, 0.452], [1.137, 4.366, 1.06], [3.554, 6.665, 10.426], [1.468, 1.768, 5.066], [10.358, 6.313, 0.406], [10.818, 9.288, 0.668], [2.616, 8.083, 1.636], [2.001, 4.245, 6.486], [9.282, 8.717, 6.194], [8.954, 0.588, 6.485], [0.893, 9.578, 3.167], [9.163, 0.088, 1.603]], "Si": [[3.079, 8.117, 0.114], [7.945, 0.567, 0.625], [3.433, 7.347, 5.331], [9.267, 2.962, 9.986], [2.719, 1.194, 0.748], [1.74, 0.593, 6.155], [2.294, 3.868, 2.071], [1.412, 5.682, 7.007], [5.154, 4.328, 1.645], [10.524, 4.863, 1.072], [1.864, 8.292, 3.087]]}}, "run_times": ["melt and quench on the learned potential PET-MAD-S 1.6 (with VASP's single points, to correct its pressure), 6 runs (100 to 102 atoms): 7,528 to 10,265 s each on 4 vCPUs (AMD EPYC).", "r²SCAN+rVV10 relaxation in VASP, 6 runs (100 to 102 atoms): 485 to 1,147 s each on 16 vCPUs (AMD EPYC, Intel Xeon).", "r²SCAN response to a field in VASP, 4 runs (100 to 102 atoms): 1,508 to 2,153 s each on 16 vCPUs (AMD EPYC, Intel Xeon).", "r²SCAN+rVV10 force constants in VASP, 4 runs (100 to 102 atoms): 753 to 1,840 s each on 16 vCPUs (AMD EPYC, Intel Xeon).", "r²SCAN+rVV10 elastic constants in VASP, 6 runs (100 to 102 atoms): 1,779 to 2,503 s each on 16 vCPUs (AMD EPYC, Intel Xeon).", "HSE06 levels in VASP, 4 runs (100 to 102 atoms): 199 to 241 s each on 16 vCPUs (AMD EPYC, Intel Xeon).", "r²SCAN optical spectrum in VASP, 4 runs (100 to 102 atoms): 626 to 912 s each on 16 vCPUs (AMD EPYC, Intel Xeon).", "r²SCAN response to a field in VASP (again, by damped steps, as the Born charges had missed their sum rule), 2 runs (100 atoms): 1,740 to 2,904 s each on 16 vCPUs (AMD EPYC, Intel Xeon)."]}